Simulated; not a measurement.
{"property": "core-level binding energies and their shifts (XPS)", "surface": "bare Ru(0001)", "species": "C4F6 (hexafluorobutadiene), adsorbed whole. 4 of its C are each bonded to 1 Ru of the surface; 2 of its F are each bonded to 1 Ru of the surface.", "structure_from": "r²SCAN+rVV10 in our DFT code relaxed it, after a search with a learned potential. It's the lowest structure found in which the adsorbate stays whole, and its reactions, which may lead lower, weren't searched for. In that functional it lies at -3.10 eV from the clean slab and the free adsorbate.", "series": ["Core levels after adsorption of the fluorocarbons on bare Ru(0001), changing the carbon frame", "Core levels after adsorption of C4F6 on the close-packed faces of bare metals, changing the metal", "Core levels after adsorption of C4F6 on the metals, nitrides and oxides that meet in selective deposition, changing the surface", "Core levels after adsorption of C4F6 on Ru(0001), changing how the surface is ended"], "slab": "The slab was cut from the bulk crystal, with 4 atomic layers. The lowest 2 are held at the bulk's places. Here its cell has 64 Ru, 6 F and 4 C in all, on 1.01 nm², which makes 0.99 of the added species per nm².", "definition": "A binding energy is the energy that takes one electron out of that atom's core shell, with the other electrons relaxed and the nuclei held, as in the main line of an X-ray photoelectron spectrum (XPS). It counts from the Fermi level. For a shift from a gas, the clean face's work function is added. A shift is this line less the other, so that a positive one is a higher binding energy. Its initial-state part is the change in the depth of the shell's Kohn–Sham level without a hole, and its final-state part is the rest, which is negative where the hole is better screened. Satellites, multiplets and vibrations are left out.", "method": "Plane-wave PAW DFT in VASP 6.6.1, in r²SCAN, RPBE and PBEsol, all on that one structure, with a cutoff of 450 eV, real-space projectors, Gaussian smearing of 0.15 eV, a shifted 3×3 mesh, and the Coulomb kernel cut off across the vacuum. The PAW files are Ru, F and C. Each energy is the difference of two self-consistent total energies, with and without the hole (ΔSCF). The hole is spherical and has no spin, and the rest of the core is frozen. The runs have no spin. The electron goes to the Fermi level. Our own classical correction, for a charge and its mirror image with the calculated dipole, takes out the repulsion of the hole's periodic images. Charges are Bader's, from critic2, and count the hole's own. They're only a rough guide to a shift, since a hole makes its atom's basin swell, and the border between two atoms of one element moves easily. So a species' gain of Bader electrons overstates what the hole draws from the slab, most of all where its atom is bonded to the surface. A bond here is a distance within about 0.4 Å of the sum of two covalent radii.", "scale": "The calculation gives only differences, so each functional is made to match one measured line of each element, which no shift depends on: F 1s at 694.31 eV in HF gas (as given by Beach, 1985); C 1s at 290.84 eV in CH4 gas (as given by Wang and Chong, 2025); Ru 3d5/2 at 280 eV from the Fermi level in ruthenium (as given by the X-Ray Data Booklet).", "known_errors": "Our lab check was on faces of metals, clean and with atoms or small molecules. r²SCAN missed 19 measured shifts of the substrate's own top atoms by 0.07 eV on average, or 20% of their mean size (RPBE by 0.06 eV and PBEsol by 0.06 eV), and by 0.1 at most, and had the right sign in 15 of the 15 of 0.2 eV or more. It missed 34 binding energies by 0.20 eV on average, or 0.05% (RPBE by 0.26 eV and PBEsol by 0.27 eV), and by 0.7 at most. In a change of those from one species or surface to another it missed by 0.29 eV, or 23% of the changes' mean size. That met our own marks. It had no case like this one, with such a species on this sort of substrate, so these values' errors may be larger. On the molecules by which we chose the PAW files, r²SCAN's shifts differed on average from those of all-electron PySCF, whose whole core relaxes, by 0.03 eV for F (3%; 8 molecules; 0.01 eV in the final-state part alone), 0.05 eV for C (1%; 10 molecules; 0.03 eV in the final-state part alone) and 0.34 eV for Ru (5%; 3 molecules; 0.07 eV in the final-state part alone). In tests on Al, Cu or Ru, a line moved by 0.02 eV on average and 0.07 at most with the holes twice as far apart, at the same coverage (6 holes, in PBEsol); by 0.01 eV on average and 0.02 at most with a finer k-mesh (6 holes, in PBEsol); by 0.04 eV on average and 0.14 at most with a cutoff of 600 eV and exact projectors (6 holes, in r²SCAN). At the top of a tall species the holes' distance moved one by 0.11 eV. No thicker slab of a metal was tested. No shift of a surface species from a free molecule was checked against measurements, and such a one also has the error of the face's vacuum level. The lines are for this coverage, and include the field of the species in the other cells. In three PBEsol tests outside metals, a quarter of the coverage moved a line by 0.14 to 0.37 eV, or 14 to 27% of the species' change to the vacuum level. A line also depends on its structure: bonds 0.02 Å shorter moved one molecule's Hf 4f by 0.22 eV.", "substrate": {"about": "Its own lines are of a hole in a supercell of 96 atoms of the bulk crystal, at the slab's calculated lattice. The scales' crystals have lattices of their own, so even a pure metal's line can differ a little from the one that sets its scale.", "binding_energy_eV": {"Ru 3d5/2": {"r²SCAN": 279.99, "RPBE": 280.0, "PBEsol": 279.99}}, "clean_face's_work_function_eV": {"r²SCAN": 5.05, "RPBE": 4.87, "PBEsol": 5.17}, "work_function_with_the_species_in_r²SCAN_eV": 5.63}, "lines": [{"line": "F 1s", "atom": "F1", "which_is": "F in C4F6, bonded to C, and to Ru of the surface", "atoms_like_it_with_itself": 1, "bond_lengths_ang": {"C": [1.48], "surface Ru": [2.24]}, "height_over_the_clean_face's_outermost_heavy_atom_ang": 2.1, "binding_energy_eV": {"r²SCAN": 685.18, "RPBE": 685.14, "PBEsol": 685.23}, "shifts": [{"from": "free C4F6's F bonded to C (the one at 694.76 eV in r²SCAN, 1.31 Å from its heavy neighbour)", "eV": {"r²SCAN": -4.53, "RPBE": -4.55, "PBEsol": -4.34}, "initial-state_part_in_r²SCAN_eV": -1.05, "final-state_part_in_r²SCAN_eV": -3.48}], "in_r²SCAN": {"bader_charge_without_and_with_the_hole_e": [-0.62, 0.0], "species'_gain_of_bader_electrons_with_the_hole": 0.61, "correction_for_the_hole's_images_already_included_eV": -0.02}}, {"line": "F 1s", "atom": "F2", "which_is": "F in C4F6, bonded to C, and to Ru of the surface", "atoms_like_it_with_itself": 1, "bond_lengths_ang": {"C": [1.41], "surface Ru": [2.41]}, "height_over_the_clean_face's_outermost_heavy_atom_ang": 2.3, "binding_energy_eV": {"r²SCAN": 685.78, "RPBE": 685.71, "PBEsol": 685.77}, "shifts": [{"from": "free C4F6's F bonded to C (the one at 693.71 eV in r²SCAN, 1.35 Å from its heavy neighbour)", "eV": {"r²SCAN": -2.88, "RPBE": -2.95, "PBEsol": -2.76}, "initial-state_part_in_r²SCAN_eV": 0.37, "final-state_part_in_r²SCAN_eV": -3.25}], "in_r²SCAN": {"bader_charge_without_and_with_the_hole_e": [-0.64, 0.0], "species'_gain_of_bader_electrons_with_the_hole": 0.67, "correction_for_the_hole's_images_already_included_eV": -0.01}}, {"line": "C 1s", "atom": "C3", "which_is": "C in C4F6, bonded to 2 F and C, and to Ru of the surface", "atoms_like_it_with_itself": 1, "bond_lengths_ang": {"F": [1.35, 1.48], "C": [1.5], "surface Ru": [2.1]}, "height_over_the_clean_face's_outermost_heavy_atom_ang": 2.0, "binding_energy_eV": {"r²SCAN": 287.17, "RPBE": 287.11, "PBEsol": 287.25}, "shifts": [{"from": "free C4F6's C bonded to 2 F and C", "eV": {"r²SCAN": -3.88, "RPBE": -3.74, "PBEsol": -3.54}, "initial-state_part_in_r²SCAN_eV": -0.89, "final-state_part_in_r²SCAN_eV": -2.99}], "in_r²SCAN": {"bader_charge_without_and_with_the_hole_e": [0.88, 0.12], "species'_gain_of_bader_electrons_with_the_hole": 0.89, "correction_for_the_hole's_images_already_included_eV": -0.01}}, {"line": "C 1s", "atom": "C4", "which_is": "C in C4F6, bonded to 2 F and C, and to Ru of the surface", "atoms_like_it_with_itself": 1, "bond_lengths_ang": {"F": [1.35, 1.36], "C": [1.44], "surface Ru": [2.07]}, "height_over_the_clean_face's_outermost_heavy_atom_ang": 2.2, "binding_energy_eV": {"r²SCAN": 287.82, "RPBE": 287.71, "PBEsol": 287.84}, "shifts": [{"from": "free C4F6's C bonded to 2 F and C", "eV": {"r²SCAN": -3.23, "RPBE": -3.14, "PBEsol": -2.96}, "initial-state_part_in_r²SCAN_eV": -0.24, "final-state_part_in_r²SCAN_eV": -2.99}], "in_r²SCAN": {"bader_charge_without_and_with_the_hole_e": [1.09, 0.18], "species'_gain_of_bader_electrons_with_the_hole": 0.89, "correction_for_the_hole's_images_already_included_eV": -0.01}}, {"line": "C 1s", "atom": "C5", "which_is": "C in C4F6, bonded to F and 2 C, and to Ru of the surface", "atoms_like_it_with_itself": 1, "bond_lengths_ang": {"F": [1.38], "C": [1.47, 1.5], "surface Ru": [2.15]}, "height_over_the_clean_face's_outermost_heavy_atom_ang": 2.0, "binding_energy_eV": {"r²SCAN": 285.49, "RPBE": 285.51, "PBEsol": 285.67}, "shifts": [{"from": "free C4F6's C bonded to 2 C and F", "eV": {"r²SCAN": -3.63, "RPBE": -3.47, "PBEsol": -3.26}, "initial-state_part_in_r²SCAN_eV": -0.25, "final-state_part_in_r²SCAN_eV": -3.38}], "in_r²SCAN": {"bader_charge_without_and_with_the_hole_e": [0.51, -0.43], "species'_gain_of_bader_electrons_with_the_hole": 0.91, "correction_for_the_hole's_images_already_included_eV": -0.01}}, {"line": "C 1s", "atom": "C6", "which_is": "C in C4F6, bonded to F and 2 C, and to Ru of the surface", "atoms_like_it_with_itself": 1, "bond_lengths_ang": {"F": [1.41], "C": [1.44, 1.47], "surface Ru": [2.14]}, "height_over_the_clean_face's_outermost_heavy_atom_ang": 2.0, "binding_energy_eV": {"r²SCAN": 286.12, "RPBE": 286.08, "PBEsol": 286.22}, "shifts": [{"from": "free C4F6's C bonded to 2 C and F", "eV": {"r²SCAN": -2.99, "RPBE": -2.9, "PBEsol": -2.71}, "initial-state_part_in_r²SCAN_eV": 0.42, "final-state_part_in_r²SCAN_eV": -3.41}], "in_r²SCAN": {"bader_charge_without_and_with_the_hole_e": [0.39, -0.54], "species'_gain_of_bader_electrons_with_the_hole": 0.92, "correction_for_the_hole's_images_already_included_eV": -0.01}}, {"line": "F 1s", "atom": "F7", "which_is": "F in C4F6, bonded to C", "atoms_like_it_with_itself": 2, "bond_lengths_ang": {"C": [1.38]}, "height_over_the_clean_face's_outermost_heavy_atom_ang": 3.0, "binding_energy_eV": {"r²SCAN": 685.0, "RPBE": 685.04, "PBEsol": 685.07}, "shifts": [{"from": "free C4F6's F bonded to C (the mean of 2 such atoms, at 694.25 eV in r²SCAN, which lie from 693.71 to 694.79)", "eV": {"r²SCAN": -4.21, "RPBE": -4.15, "PBEsol": -3.99}, "initial-state_part_in_r²SCAN_eV": -1.35, "final-state_part_in_r²SCAN_eV": -2.86}], "in_r²SCAN": {"bader_charge_without_and_with_the_hole_e": [-0.65, 0.03], "species'_gain_of_bader_electrons_with_the_hole": 0.75, "range_of_the_like_atoms'_initial-state_shifts_from_this_one_eV": [0.0, 0.32], "correction_for_the_hole's_images_already_included_eV": -0.05}}, {"line": "F 1s", "atom": "F8", "which_is": "F in C4F6, bonded to C", "atoms_like_it_with_itself": 2, "bond_lengths_ang": {"C": [1.35]}, "height_over_the_clean_face's_outermost_heavy_atom_ang": 2.7, "binding_energy_eV": {"r²SCAN": 686.0, "RPBE": 685.96, "PBEsol": 685.99}, "shifts": [{"from": "free C4F6's F bonded to C (the mean of 2 such atoms, at 694.78 eV in r²SCAN)", "eV": {"r²SCAN": -3.73, "RPBE": -3.74, "PBEsol": -3.59}, "initial-state_part_in_r²SCAN_eV": -0.98, "final-state_part_in_r²SCAN_eV": -2.75}], "in_r²SCAN": {"bader_charge_without_and_with_the_hole_e": [-0.66, 0.02], "species'_gain_of_bader_electrons_with_the_hole": 0.68, "correction_for_the_hole's_images_already_included_eV": -0.04}}, {"line": "Ru 3d5/2", "atom": "Ru9", "which_is": "surface Ru bonded to 9 Ru, and to 2 C of the species", "atoms_like_it_with_itself": 1, "bond_lengths_ang": {"Ru": "2.68 to 2.76", "species C": [2.07, 2.14]}, "height_over_the_clean_face's_outermost_heavy_atom_ang": 0.1, "binding_energy_eV": {"r²SCAN": 279.78, "RPBE": 279.79, "PBEsol": 279.78}, "shifts": [{"from": "the substrate's own line", "eV": {"r²SCAN": -0.21, "RPBE": -0.2, "PBEsol": -0.21}, "initial-state_part_in_r²SCAN_eV": -0.38, "final-state_part_in_r²SCAN_eV": 0.17}], "in_r²SCAN": {"bader_charge_without_and_with_the_hole_e": [0.07, -0.24], "correction_for_the_hole's_images_already_included_eV": 0.0}}, {"line": "Ru 3d5/2", "atom": "Ru10", "which_is": "surface Ru bonded to 9 Ru, and to F of the species", "atoms_like_it_with_itself": 2, "bond_lengths_ang": {"Ru": "2.56 to 2.76", "species F": [2.41]}, "height_over_the_clean_face's_outermost_heavy_atom_ang": 0.0, "binding_energy_eV": {"r²SCAN": 279.68, "RPBE": 279.68, "PBEsol": 279.71}, "shifts": [{"from": "the substrate's own line", "eV": {"r²SCAN": -0.31, "RPBE": -0.31, "PBEsol": -0.28}, "initial-state_part_in_r²SCAN_eV": -0.24, "final-state_part_in_r²SCAN_eV": -0.07}], "in_r²SCAN": {"bader_charge_without_and_with_the_hole_e": [0.09, -0.19], "range_of_the_like_atoms'_initial-state_shifts_from_this_one_eV": [0.0, 0.09], "correction_for_the_hole's_images_already_included_eV": 0.0}}, {"line": "Ru 3d5/2", "atom": "Ru11", "which_is": "surface Ru bonded to 9 Ru, and to C of the species", "atoms_like_it_with_itself": 2, "bond_lengths_ang": {"Ru": "2.59 to 2.75", "species C": [2.15]}, "height_over_the_clean_face's_outermost_heavy_atom_ang": 0.0, "binding_energy_eV": {"r²SCAN": 279.64, "RPBE": 279.66, "PBEsol": 279.67}, "shifts": [{"from": "the substrate's own line", "eV": {"r²SCAN": -0.35, "RPBE": -0.33, "PBEsol": -0.33}, "initial-state_part_in_r²SCAN_eV": -0.34, "final-state_part_in_r²SCAN_eV": -0.01}], "in_r²SCAN": {"bader_charge_without_and_with_the_hole_e": [0.1, -0.21], "correction_for_the_hole's_images_already_included_eV": 0.0}}], "agreement_of_the_functionals": {"shifts_whose_sign_they_agree_on": 11, "shifts_whose_sign_they_disagree_on": 0, "their_mean_span": "0.19 eV, or 7% of the shifts' mean size"}, "clean_face's_top_atoms'_binding_energies_in_r²SCAN_eV": ["Ru bonded to 9 Ru, 0.0 Å deep: 279.65", "Ru bonded to 12 Ru, 2.0 Å deep: 280.16"], "structure": {"about": "In Å, with z along the outward normal. The atoms with lines are numbered, and the rest of the species and the slab's nearest atoms follow.", "cell_ang": [[10.788, 0.0, 0.0], [-5.394, 9.343, 0.0], [0.0, 0.0, 20.0]], "atoms": ["F1 0.00 0.00 0.00", "F2 -4.66 -0.06 0.16", "C3 -1.10 0.98 -0.16", "C4 -4.00 2.21 0.02", "C5 -2.33 0.12 -0.09", "C6 -3.62 0.83 -0.12", "F7 -2.29 -0.83 0.91", "F8 -3.17 3.10 0.61", "Ru9 -3.81 1.84 -2.00", "Ru10 -5.16 -0.56 -2.14", "Ru11 -2.44 -0.54 -2.13", "F -0.89 1.78 0.91", "F -5.24 2.43 0.54", "Ru -1.06 1.77 -2.10", "Ru 0.27 -0.54 -2.15", "Ru -6.48 0.24 -4.19", "Ru -5.14 -2.11 -4.19", "Ru -1.10 0.24 -4.21", "Ru -3.79 0.23 -4.23", "Ru -2.44 -2.11 -4.21", "Ru -7.83 -0.54 -2.16", "Ru -6.50 -2.88 -2.15", "Ru -5.13 2.57 -4.21", "Ru -5.16 4.16 -2.16", "Ru -2.44 2.57 -4.21", "Ru -2.42 4.15 -2.14", "Ru -3.79 -2.90 -2.15", "Ru -1.10 -2.89 -2.16", "Ru -6.52 1.80 -2.15", "Ru -9.16 1.81 -2.17"]}, "run_times": ["the ground state of a slab in VASP, in PBEsol and then RPBE and then r²SCAN (74 atoms): 1,371 s on 16 vCPUs (AMD EPYC).", "a core hole of a slab in VASP, in PBEsol and then RPBE and then r²SCAN, 11 runs (74 atoms): 930 to 2,535 s each on 16 vCPUs (AMD EPYC, Intel Xeon)."]}